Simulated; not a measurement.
{"formula": "HgSe", "space_group": "F-43m", "property": "relaxed structure and ground state", "method": {"name": "rev-vdW-DF2", "program": "VASP 6.6.1", "in_general": "The crystal is relaxed with density functional theory in VASP, a plane-wave PAW code, using rev-vdW-DF2, a nonlocal van der Waals functional, with spin. DFT starts from a learned potential's guess (PET-MAD or PET-OMat) where that lies near the starting structure, and from the starting structure too where the guess goes far. A few collinear magnetic orders are tried wherever a moment survives, and the relaxation keeps the starting symmetry unless such an order lowers it. All this is at 0 K, for perfectly ordered crystals, without zero-point energy, spin–orbit coupling or a Hubbard U. VASP gives the energies, forces and stresses, and our own optimiser moves the atoms and the cell, with the stress corrected for the finite cutoff."}, "values": {"volume_Å3_per_atom": 29.97, "density_g_per_cm3": 7.75, "formation_energy_eV_per_atom": -0.14, "band_gap_eV": 0.0, "magnetic_order": "none"}, "structure": {"cell": {"a": 6.212}, "sites": [["Hg", "4a", 0, 0, 0], ["Se", "4c", 0.25, 0.25, 0.25]], "relaxed_in": "rev-vdW-DF2", "starting_structure": "a measured one from the Crystallography Open Database", "before_relaxation": {"space_group": "F-43m", "cell": {"a": 6.072}, "sites": [["Hg", "4a", 0, 0, 0], ["Se", "4c", 0.25, 0.25, 0.25]]}}, "measured": ["Measured at an unlisted temperature: a = 6.084 Å (Earley, American Mineralogist 35, 337, 1950; COD 9000047). The relaxed volume is 6.5% larger.", "The calculation began from the structure of COD 1538962 (Inorganic Materials (USSR) 25, 198, 1989)."], "notes_on_the_results": {"notes": ["Relaxed HgSe: space group F-43m, 2 atoms in the primitive cell, 29.97 Å³ per atom, 7.75 g/cm³", "Neighbours: Hg has 4 Se at 2.69 Å [HgSe₄ tetrahedron]. Se has 4 Hg at 2.69 Å.", "Formation energy: −0.140 eV per atom, from β-Hg (space group I4/mmm; rev-vdW-DF2 puts this form 18 meV per atom lower than α-Hg) and trigonal Se (space group P3_121).", "Magnetism: no moments. No lower state came from starting with parallel spins.", "Band gap (rev-vdW-DF2): none, or under 0.05 eV, as the valence and conduction bands touch or nearly do. The density of states at the Fermi level, averaged over about 0.1 eV, is under 0.02 per eV per atom."]}, "run_times": {"this_calculation": ["VASP, rev-vdW-DF2 single point, 3 runs (2 atoms, light settings): from 12 s (4×4×4 k-mesh, spin-polarised) to 15 s (9×9×9 k-mesh, spin-polarised) on 16 vCPUs (AMD EPYC), summing to 40 s.", "The learned potential PET-OMat, finite-difference Hessian to precondition DFT's relaxation, 2 runs (2 atoms): 8 to 11 s each on 4 vCPUs (AMD EPYC).", "VASP, rev-vdW-DF2 relaxation, 2 runs (2 atoms, 3 steps): 30 s (9×9×9 k-mesh) and 62 s (12×12×12 k-mesh) on 16 vCPUs (AMD EPYC).", "VASP, rev-vdW-DF2 single point with band energies (2 atoms, 9×9×9 k-mesh, bands at 302 k-points): 38 s on 16 vCPUs (Intel Xeon).", "Together these used 47 vCPU-minutes."]}}